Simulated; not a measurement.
{"formula": "FeC2O4·2H2O", "space_group": "C2/c", "property": "relaxed structure and formation energy", "method": {"name": "r²SCAN+U+rVV10 (U = 2.5 eV on Fe)", "program": "dft", "known_error": "On molecular and organic crystals with hydrogen in our tests, none with a Hubbard U, it put 14 formation energies 0.1 eV per atom below their measured enthalpies, and made volumes 5% too small, on average. Its competing phases and elements may have used one too. Put on one zero, their energies agreed within 0.13 meV per atom in nine of ten, but about one magnetic run in fifty ended in another state."}, "notes": ["The hull is built from a list of measured and predicted phases of these elements, in the same method. Most of those were relaxed by a learned potential and then loosely by DFT, which in a few left the potential's cell as it was.", "The energies of the metals with a U, and of O₂, F₂ and Cl₂, each have a shift that is fitted to measured formation enthalpies.", "The formation energy leaves out zero-point energy, which matters with so much hydrogen.", "A label such as H1 counts that element's sites, in the structure's order.", "The formation energy is relative to Fe's fitted energy, H₂ molecules, graphite and O₂'s fitted energy.", "Our list of phases has no other structure of this formula, so none was compared.", "Its gap is called direct or indirect in the zone of the magnetic cell, which is twice as large as the crystal's primitive cell and folds its bands.", "In our tests on oxides, the gap in r²SCAN with a U missed measured ones by 0.5 eV on average, and was about as often too wide as too narrow.", "r²SCAN+U+rVV10 can choose the wrong magnetic order, or give one to a crystal that really has none."], "caution": "Some of these results are doubtful; see the notes after them.", "structure": {"cell": {"a": 11.07, "b": 5.585, "c": 9.292, "beta": 124.43}, "sites": [["Fe", "4e", 0, 0.0603, 0.25], ["H", "8f", 0.1696, 0.157, 0.1433], ["H", "8f", 0.2287, 0.3835, 0.6499], ["C", "8f", 0.0517, 0.4384, 0.8512], ["O", "8f", 0.0891, 0.3617, 0.4262], ["O", "8f", 0.0901, 0.2381, 0.9247], ["O", "8f", 0.1844, 0.0583, 0.2395]], "relaxed_in": "r²SCAN+U+rVV10 (U = 2.5 eV on Fe)", "before_relaxation": {"source": "a measured one from the Crystallography Open Database", "space_group": "C2/c", "cell": {"a": 12.011, "b": 5.557, "c": 9.707, "beta": 126.92}, "sites": [["Fe", "4e", 0, 0.0796, 0.25], ["H", "8f", 0.164, 0.159, 0.151], ["H", "8f", 0.239, 0.38, 0.656], ["C", "8f", 0.0512, 0.4184, 0.8511], ["O", "8f", 0.0873, 0.3784, 0.4236], ["O", "8f", 0.0879, 0.2194, 0.9227], ["O", "8f", 0.1724, 0.0723, 0.2427]]}}, "values": {"formation_energy_eV_per_atom": -1.242, "energy_above_hull_meV_per_atom": 40, "band_gap_eV": 2.07, "gap_is_direct": false, "least_direct_gap_eV": 2.1, "density_g_per_cm3": 2.52, "volume_Å3_per_atom": 9.11, "magnetic_order": "antiferromagnetic", "kind_of_order_is_decided_in_this_method": true, "net_moment_μB_per_formula_unit": 0.0, "dimensions_of_bonding": 1, "is_polar": false, "nearest_neighbours_Å": {"H–O": 0.98, "C–O": 1.25, "Fe–O": 2.1}, "neighbours": {"Fe": "6 O (2 at 2.10, 2 at 2.14 and 2 at 2.16 Å) [FeO₆ octahedron, angles 78 to 102°]", "H1 and H2": "1 O at 0.98 Å, facing 1 O at 1.76 Å (O–H···O 156 to 161°)", "C": "2 O at 1.25 and 1.26 Å (126° apart) and 1 C at 1.55 Å", "O1 and O2": "1 C at 1.25 to 1.26 Å and 1 Fe at 2.14 to 2.16 Å (C–O–Fe 114°)", "O3": "2 H at 0.98 Å (109° apart) and 1 Fe at 2.10 Å"}, "lowest_mixture_of_other_formulas": [{"formula": "H2O", "space_group": "R-3", "share_of_atoms": 0.462, "formation_energy_eV_per_atom": -1.085, "structure_is_from": "the Materials Project"}, {"formula": "FeCO3", "space_group": "C2/c", "share_of_atoms": 0.385, "formation_energy_eV_per_atom": -1.604, "structure_is_from": "the Materials Project"}, {"formula": "CO2", "space_group": "Pa-3", "share_of_atoms": 0.115, "formation_energy_eV_per_atom": -1.419, "structure_is_from": "the Materials Project"}, {"formula": "C", "share_of_atoms": 0.038}], "energy_above_that_mixture_meV_per_atom": 40}, "measured": ["Measured at an unlisted temperature: a = 12.011 Å, b = 5.557 Å, c = 9.707 Å and β = 126.92° (Echigo and Kimata, Physics and Chemistry of Minerals 35, 467, 2008; COD 9017265). The relaxed volume is 8.5% smaller. In the measured cell, the relaxed fractional coordinates put every atom within 0.19 Å of its measured place.", "Measured: volume 9.97 Å³/atom (293 K, diffraction).", "Measured: volume 9.96 Å³/atom (diffraction)."], "notes_on_the_results": {"notes": ["DFT reaches this structure both by itself and after a learned potential has taken the relaxation's first steps. No distortion of lower symmetry was looked for, except any that an order of spins or orbitals brings, so the crystal may be unstable against one.", "Its volume ends 9% smaller and its cell's a ends 8% shorter than in the measured structure from which it began. The calculation leaves out thermal and zero-point expansion.", "The strongest bonds, judged by their lengths, form chains, and the shortest contact between those is H–O at 1.76 Å. Between atoms other than H it is O–O at 2.68 Å.", "Occupations of the d shells' natural orbitals, out of 1 for each spin, with U = 2.5 eV on Fe: Fe, majority 1.00 × 4, 0.99 and minority 0.99, 0.12, 0.08, 0.03, 0.01.", "The electrons with a U may settle in several states, and this is the lowest that a search found in this cell."]}, "run_times": {"relaxation_and_ground_state": ["The learned potential PET-OMat, first guess at the structure, which DFT may not use (26 atoms): 16 s on 4 vCPUs (AMD EPYC).", "r²SCAN+U+rVV10 single point, 18 runs (spin-polarised): from 7 s (26 atoms, 48 k-points, light settings) to 23 s (52 atoms, 24 k-points, light settings) on 16 vCPUs (AMD EPYC), summing to 3.6 min.", "r²SCAN+U+rVV10 single point (26 atoms, 48 k-points, light settings): 10 s on 4 vCPUs (AMD EPYC).", "r²SCAN+U+rVV10 search for the lowest filling of the orbitals, 2 runs (26 atoms, 12 k-points, spin-polarised, light settings): 3.1 to 4.6 min each on 4 vCPUs (AMD EPYC).", "r²SCAN+U+rVV10 search for the lowest filling of the orbitals (52 atoms, 6 k-points, spin-polarised, light settings): 21 s on 16 vCPUs (AMD EPYC).", "r²SCAN+U+rVV10 relaxation, 9 runs (spin-polarised): from 11 s (26 atoms, 30 k-points, 2 steps) to 72 s (52 atoms, 96 k-points, 3 steps) on 16 vCPUs (AMD EPYC), summing to 5.2 min.", "r²SCAN+U+rVV10 single point, 7 runs (spin-polarised): from 20 s (26 atoms, 108 k-points, light settings) to 44 s (52 atoms, 54 k-points, light settings) on 16 vCPUs (AMD EPYC), summing to 3.5 min.", "r²SCAN+U+rVV10 single point with band energies, 2 runs (52 atoms, 96 k-points, spin-polarised): 44 s (bands at 29 k-points) and 65 s (bands at 90 k-points) on 16 vCPUs (AMD EPYC).", "Together these used 4.4 vCPU-hours."]}}